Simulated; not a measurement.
{"formula": "NiCl2", "space_group": "R-3m", "property": "the electronic and static permittivities, Born charges and optical vibrations at Γ", "method": {"name": "the dielectric response, starting from the crystal as relaxed in r²SCAN+U+rVV10 (U = 2.4 eV on Ni)", "program": "our DFT code", "run_in": "PBEsol+U", "as_run": ["Perturbation theory here doesn't take r²SCAN+U+rVV10 with spin, so the crystal was relaxed again in PBEsol+U, with a U of 6.2 eV on Ni. Its cell is then 8.2% larger, and its gap on the k-mesh is 2.91 eV."], "by_quantity": ["birefringence: PBEsol+U, of the electrons alone, at long wavelengths, on the crystal relaxed again in that, with a U of 6.2 eV on Ni; relaxed again to a c axis 9% longer than its ground state's; in size", "electronic permittivity, static permittivity: PBEsol+U, on the crystal relaxed again in that, with a U of 6.2 eV on Ni; relaxed again to a c axis 9% longer than its ground state's", "refractive index: PBEsol+U, of the electrons alone, at long wavelengths, on the crystal relaxed again in that, with a U of 6.2 eV on Ni; relaxed again to a c axis 9% longer than its ground state's"], "in_general": "Perturbation theory gives the electronic permittivity and Born charges, without dispersion corrections. Where it can't take the ground state's functional, the crystal is relaxed in another. Harmonic vibrations give the ions' part. Against measurements, r²SCAN's electronic permittivity was typically 5% off (HSE06's 2%), at worst 31% high or 66% low, and the top frequency 3%. Across 120 crystals, r²SCAN's static permittivity was typically 4% off below 20, and 21% above. Our DFT code gives the electrons' response and force constants. A repeat uses VASP. Our own scripts take slopes where VASP gives only forces or Berry phases, impose symmetry and sum rules, find the modes, and apply Gonze and Lee's formulas.", "caveats": ["In our tests on other crystals, without a U, PBEsol's electronic permittivity was typically 10% above measurement, and more at narrow gaps."]}, "notes": ["Our DFT code calculated the response to a field and the vibrations at Γ by perturbation theory in PBEsol+U, for the relaxed crystal, in its magnetic order."], "caution": "Some of these results are doubtful; see the notes after them.", "values": {"electronic_permittivity": "3.55 (relaxed again to a c axis 9% longer than its ground state's)", "static_permittivity": "5.1 (relaxed again to a c axis 9% longer than its ground state's)", "refractive_index": "1.884 (relaxed again to a c axis 9% longer than its ground state's)", "birefringence": "0.322 (relaxed again to a c axis 9% longer than its ground state's)", "lowest_optical_vibration_at_Γ_in_cm⁻¹": "167 (relaxed again to a c axis 9% longer than its ground state's)", "highest_vibration_at_Γ_without_the_longitudinal_shift_in_cm⁻¹": "286 (relaxed again to a c axis 9% longer than its ground state's)", "highest_vibration_at_Γ_with_the_longitudinal_shift_in_cm⁻¹": 298}, "structure": {"cell": {"a": 3.467, "c": 17.231}, "sites": [["Ni", "3a", 0, 0, 0], ["Cl", "6c", 0, 0, 0.2562]], "relaxed_in": "r²SCAN+U+rVV10 (U = 2.4 eV on Ni)", "starting_structure": "a measured one from the Crystallography Open Database"}, "notes_on_the_results": {"notes": ["Perturbation theory here doesn't take r²SCAN+U+rVV10 with spin, so the crystal was relaxed again in PBEsol+U, with a U of 6.2 eV on Ni. Its cell is then 8.2% larger, and its gap on the k-mesh is 2.91 eV. In our tests on other crystals, without a U, PBEsol's electronic permittivity was typically 10% above measurement, and more at narrow gaps.", "Electronic permittivity ε∞, with the ions held: 3.94 in the plane of a and b and 2.77 along c, with a mean of 3.55. Well below the gap and above the vibrations, the mean gives a refractive index of 1.884, and the birefringence is 0.322, with the lower index for a field along c.", "Born charges in e, as means over directions: Ni +1.76 (principal values +0.90, +2.19 and +2.19), Cl −0.88 (principal values −1.10, −1.10 and −0.45).", "Static permittivity, with the ions free and the cell held: 6.18 in the plane of a and b and 3.00 along c, with a mean of 5.12. Of the 1.57 that the ions add to the mean, 1.49 comes from the vibration at 226 cm⁻¹ (kinetic energy 55% Ni and 45% Cl). The polar vibrations' mean frequency, weighted by what each adds and taken over inverse squares, is 228 cm⁻¹.", "Optical vibrations at Γ, without the longitudinal shift, in cm⁻¹: 167 (×2), 226* (×2), 255, 286*. Those marked * are infrared-active. The lowest one's kinetic energy is 100% Cl, and the highest one's 55% Ni and 45% Cl. With the field that a long polar wave brings, the highest frequency in any direction is 298 cm⁻¹.", "In PBEsol+U the crystal relaxed again to a c axis 9% longer than its ground state's. So a difference from a value for the ground state's structure may be partly the structure's."], "on_the_method": {"caveats": ["In PBEsol+U the crystal relaxed again to a c axis 9% longer than its ground state's. So a difference from a value for the ground state's structure may be partly the structure's."]}}, "run_times": {"this_calculation": ["Our DFT code, PBEsol+U single point (6 atoms, 100 k-points, spin-polarised): 6 s on 4 vCPUs (AMD EPYC).", "Our DFT code, PBEsol+U relaxation, 3 runs (6 atoms, spin-polarised): from 7 s (100 k-points, 2 steps) to 26 s (100 k-points, 11 steps) on 4 vCPUs (AMD EPYC), summing to 47 s.", "Our DFT code, PBEsol+U single point with band energies, 3 runs (6 atoms, 289 k-points, spin-polarised): from 7 s (bands at 11 k-points) to 9 s (bands at 60 k-points) on 4 vCPUs (AMD EPYC), summing to 24 s.", "Our DFT code, PBEsol+U DFPT Γ-point phonons, permittivity and Born charges with their ground state (6 atoms, 128 k-points, 128-point k-mesh for the field's response in a reduced basis, spin-polarised): 64 s on 16 vCPUs (AMD EPYC).", "Together these used 22 vCPU-minutes."]}}